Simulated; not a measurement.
{"formula": "MnF3", "space_group": "P321", "property": "magnetic ground state among collinear orders", "method": {"name": "r²SCAN+U (U = 1.7 eV on Mn)", "program": "dft", "known_error": "On oxides and halides with a U in our tests, it told rightly whether a magnet has a net moment or is an antiferromagnet in 158 of 184, missed measured ordered moments by 0.3 μB on average, and gave an order to 10 of 11 that really have none. Its competing phases and elements may have used any of our builds. Put on one zero, their energies agreed within 0.13 meV per atom in nine of ten, but about one magnetic run in fifty ended in another state."}, "notes": ["The moments are spins alone, and a site's is that within a sphere whose radius is about 0.4 of its atom's shortest bond.", "A label such as Mn1 counts that element's sites, in the structure's order.", "In our tests on five chlorides and bromides, the gap in r²SCAN with a U was up to 1.5 eV too narrow. We have tested no fluoride, whose gap may be several eV too narrow."], "caution": "Some of these results are doubtful; see the notes after them.", "structure": {"cell": {"a": 8.404, "c": 4.613}, "sites": [["Mn", "3e", 0.3328, 0, 0], ["Mn", "3f", 0.664, 0, 0.5], ["F", "6g", 0.0974, 0.5559, 0.2603], ["F", "6g", 0.1141, 0.8751, 0.2639], ["F", "6g", 0.2034, 0.4324, 0.7735]], "relaxed_in": "r²SCAN+U (U = 1.7 eV on Mn)", "starting_structure": "a calculated one from the Materials Project"}, "values": {"magnetic_order": "ferromagnetic", "kind_of_order_is_decided_in_this_method": true, "net_moment_μB_per_formula_unit": 4.0, "magnetisation_T": 0.99, "site_moments_μB": {"Mn1": 3.29, "Mn2": 3.34, "F3": 0.04}, "list_of_orders": [{"order": "parallel spins", "energy_meV_per_magnetic_atom": 0}, {"order": "spins opposed in 2/3 of the Mn1–Mn2 pairs at 3.61 Å, none at 3.64 Å and 2/3 at 6.05 Å", "energy_meV_per_magnetic_atom": 8.5}, {"order": "spins opposed in 1/3 of the Mn1–Mn2 pairs at 3.61 Å, 1/3 at 3.64 Å and 2/3 at 6.05 Å", "energy_meV_per_magnetic_atom": 15.2}, {"order": "spins opposed in 1/3 of the Mn1–Mn2 pairs at 3.61 Å, 1/3 at 3.64 Å and 1/3 at 6.05 Å", "energy_meV_per_magnetic_atom": 15.2}, {"order": "spins opposed in all of the Mn1–Mn2 pairs at 3.61 Å, 1/3 at 3.64 Å and 1/3 at 6.05 Å", "energy_meV_per_magnetic_atom": 23}]}, "ground_state": {"method": "r²SCAN+U", "program": "dft", "energy_above_hull_meV_per_atom": 19}, "notes_on_the_results": {"notes": ["By their coarse meshes of k-points, the list's energies can be several meV off.", "The crystal lies 19 meV per atom above another structure of this formula, a measured one (COD 2310706) in space group C2/c.", "This is the lowest state found from 12 collinear starts. The list's distances and energies, per Mn, are from rougher runs with fewer k-points, on the structure relaxed from parallel spins. With the two compared states relaxed and with the full k-points, the best other state of short period (spins opposed in 1/3 of the pairs at 3.61 Å, 1/3 at 3.64 Å and all at 6.05 Å) lies 13.6 meV per Mn higher. An order that turns over less often, as with two layers up and two down, or unevenly, as with one spin in four, lies closer to parallel spins, at +7.7 meV per Mn with the full k-points, but isn't counted as the best other state. The gap depends on the magnetic order: on the k-points of the final runs in r²SCAN+U, an order with opposed spins at +13.6 meV per Mn has a gap about 0.4 eV wider than the given order's. The list leaves out further states, from +15.4 up.", "The electrons with a U may settle in several states, and this is the lowest that a search found in this cell."]}}